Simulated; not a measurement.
{"formula": "Co5Al3", "space_group": "Cmmm", "property": "Bader charges", "method": {"name": "r²SCAN, with Bader's analysis of the density", "program": "our DFT code", "known_error": "In our tests on over 100 crystals, our DFT code's and VASP's mean charges of an element differed by 0.01 e in the median, and by about 0.3 e at most, in perchlorates, where our DFT code's match a calculation with all the electrons."}, "notes": ["Sites are numbered by element in the order of the structure's list, and are given only where an element's atoms differ by 0.05 e or more.", "A Bader charge is not an oxidation state: in a salt it's usually smaller, and in an alloy it also counts how the atoms share the space.", "Our own script averages the atoms' charges, and gives any maximum of the density on a bond between two like atoms of a non-metal or metalloid to those atoms.", "Electrons between the atoms, as in an electride, count as an atom's unless the density has a maximum there.", "The remaining notes are on the crystal's structure and ground state.", "r²SCAN puts the magnetic metals Cr, Fe and Co too low in energy beside many of their compounds, so one that has been made can seem unstable, most of all where that element is among its competing phases.", "r²SCAN can give a metal moments that are too large, or that the real one lacks, and can choose the wrong order."], "structure": {"cell": {"a": 5.672, "b": 8.022, "c": 4.015}, "sites": [["Co", "2a", 0, 0, 0], ["Co", "4e", 0.25, 0.25, 0], ["Co", "4h", 0.2416, 0, 0.5], ["Al", "2b", 0.5, 0, 0], ["Al", "4j", 0, 0.2516, 0.5]], "relaxed_in": "r²SCAN", "starting_structure": "a calculated one from the Alexandria database"}, "values": {"mean_charges_e": {"Co": -1.17, "Al": 1.95}, "charges_of_unlike_sites_e": {"Co1": 0.01, "Co2": -1.49, "Co3": -1.44}, "mean_basin_volumes_Å3": {"Co": 15.1, "Al": 5.3}}, "ground_state": {"method": "r²SCAN", "program": "our DFT code", "energy_above_hull_meV_per_atom": 26, "magnetic_order": "ferromagnetic"}, "run_times": {"this_property": ["Our DFT code, r²SCAN single point with Bader charges (8 atoms, 864 k-points, spin-polarised): 34 s on 16 vCPUs (AMD EPYC)."]}}